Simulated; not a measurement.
{"material": "amorphous SiO₂/largely crystalline HfO₂ with an oxide layer of 75% Zr and 25% Sc", "family": "dipole layers between amorphous silica and largely crystalline hafnia", "design": {"dopant": "Zr", "codopant": "Sc", "share": 25}, "added_cations_1e14_per_cm2": {"Sc": 1.81, "Zr": 5.44}, "method": "Learned potentials made this structure. NEP89 quenched the two films, and PET-MAD relaxed them, and then, with every mass set to 25 u, melted the middle of the stack at 5000 K, held it at 3200 K for 4.5 ps, cooled it to 1400 K in 9 ps and then to 100 K, and relaxed it. r²SCAN at 500 eV (PAW, Γ point, dipole correction) then relaxed it for up to 12 steps, towards 0.12 eV/Å. Atoms tagged 0 stayed where the potentials put them, and those tagged 2 moved as one body. The undoped stacks' and crystalline oxides' values were calculated beforehand in the DFT code, with the same PAW files. A threshold shift is the vacuum step of a blank, which is the same stack with a layer of HfO₂, less this stack's.", "check_against_measurements": "This method missed its check: for six elements, differences between mean shifts were 0.32 V off, where 0.25 was allowed and predicting no change gives 0.44. That supports a large change's direction, and not its size. The other quantities are unchecked. Measured with Sc alone, in other stacks: −0.05 V for a whole film of its oxide, with fixed charge taken out (Adachi et al., ECS Transactions 11(4), 157, 2007). No measured shift was compared for Zr.", "limits": "There is no silicon channel, gate metal or fixed charge, and the layer was put at the interface by hand. The potentials have no explicit long-range electrostatics. PET-MAD's energies favour large dipoles more than r²SCAN's do, so it probably exaggerates differences between layers. The slab's free faces can set its gap. The melt's height is fixed by an assumed volume for each oxide, which the added thickness mostly repeats.", "note": "This is one small glass. Its step scatters from glass to glass by 0.6 to 1.2 V, depending on the layer, so only the mean of many is a prediction. A state's shares are as the DFT code divides it among the atoms, and another division would give other shares.", "zero_of_the_shifts": "The blank only adds HfO₂ to HfO₂, which should shift nothing, yet its vacuum step lies 0.26 ± 0.05 V from that of the stack with no layer, for an unknown cause. So the zero of these shifts is unsure by about that much, and those from the blank were mostly more negative than the measured ones. This layer's mean shift is negative from the blank and positive from the stack with no layer, so the calculation doesn't show which way it moves a threshold.", "threshold_shift_of_all_cells_V": {"mean": -0.095, "standard_error": 0.066, "cells": 127, "mean_from_the_stack_with_no_layer": 0.167}, "r2SCAN": {"vacuum_step_hafnia_less_silica_eV": -2.046, "slab_gap_eV": 4.265, "highest_filled_state_shares": {"Si": 0.0, "O": 0.94, "Hf": 0.04, "Zr": 0.0, "Sc": 0.01}, "lowest_empty_state_shares": {"Si": 0.0, "O": 0.41, "Hf": 0.59, "Zr": 0.0, "Sc": 0.0}, "threshold_shift_V": -0.259, "largest_force_left_eV_per_angstrom": 0.11, "dopants": {"Sc": {"effective_coordination_number": 6.82, "oxygen_bond_angstrom": 2.19, "share_of_its_oxygens_on_Si": 0.36, "share_of_its_oxygens_on_Hf": 0.5}, "Zr": {"effective_coordination_number": 5.14, "oxygen_bond_angstrom": 2.059, "share_of_its_oxygens_on_Si": 0.46, "share_of_its_oxygens_on_Hf": 0.46}}, "Si_O_Si_bridges": 40, "oxygens_on_one_Si": 16, "O_O_bonds": 0}, "structure_from_the_learned_potentials": {"cell_angstrom": [10.5, 10.5, 29.0], "elements": "Si O Si Si Si O O Si O O Si O O O O O Si O Si O O O O Si O Si Si O O O O Si O O O Si Si Si O O O Si Si Si Si O Si O O O O O O Si O O Si O O O O O O O O O Si O O Si O O Hf Hf O O O O Hf O Hf O O O O O O O Hf O O O O Hf Hf O O O Hf Hf O O Hf Hf O O O Hf O O O O O O O Hf Hf O Hf O O O O O O O O Hf O Hf O Hf Hf O O Hf O Hf O Hf O Hf Hf O O Zr O O O O Sc O Zr O Sc Zr O O O Zr O O O Zr O O Zr", "tags": "00010100000110000111010101100011010000111011011010101100001101001110101121222121112211121121222212212221221122112221221111221112121121122122111111111111111111111111111", "positions_angstrom": [[4.517, 4.554, 6.111], [3.075, 4.313, 6.804], [4.161, 9.939, 6.128], [7.717, 0.562, 12.391], [8.043, 7.101, 6.194], [4.363, 0.606, 10.119], [4.951, 3.144, 5.454], [3.866, 0.668, 8.609], [1.1, 3.578, 8.471], [8.564, 9.489, 8.56], [5.426, 1.963, 6.471], [8.347, 10.199, 11.165], [10.051, 0.483, 15.067], [9.339, 2.092, 8.199], [1.422, 2.11, 6.364], [8.844, 5.83, 5.597], [1.598, 0.598, 6.944], [5.996, 6.965, 12.256], [2.628, 10.187, 13.069], [7.86, 7.702, 10.453], [9.036, 8.365, 6.256], [4.094, 2.634, 11.743], [6.899, 2.22, 7.037], [3.199, 0.91, 16.718], [2.257, 0.732, 8.423], [6.79, 6.567, 10.915], [8.76, 9.018, 10.121], [7.51, 6.721, 7.691], [4.508, 1.939, 7.825], [8.569, 0.456, 6.302], [1.345, 6.909, 11.783], [0.709, 8.403, 11.742], [5.689, 4.797, 7.218], [4.519, 1.264, 15.898], [2.621, 10.382, 5.909], [6.006, 6.187, 7.99], [9.541, 4.578, 6.313], [8.461, 1.982, 6.818], [1.534, 5.895, 14.358], [5.901, 6.136, 9.61], [10.328, 8.644, 10.396], [9.264, 9.726, 7.092], [4.736, 1.167, 11.58], [3.865, 8.893, 15.606], [1.624, 3.633, 6.918], [4.101, 0.187, 12.684], [0.877, 1.439, 14.668], [5.227, 0.574, 5.656], [6.603, 2.125, 14.81], [0.638, 4.596, 6.054], [3.264, 9.743, 17.001], [5.017, 7.252, 7.269], [0.172, 2.883, 14.591], [3.681, 3.668, 12.923], [9.304, 4.631, 7.946], [4.519, 5.859, 5.12], [5.155, 7.275, 5.643], [0.322, 10.137, 7.137], [6.326, 1.169, 11.819], [2.001, 9.375, 11.826], [6.736, 7.377, 5.259], [10.39, 5.03, 12.776], [4.384, 8.617, 5.222], [4.37, 9.854, 7.768], [10.274, 8.671, 13.03], [9.808, 3.475, 10.383], [1.414, 5.632, 12.753], [8.979, 3.137, 5.796], [8.147, 9.346, 16.365], [10.008, 3.449, 8.831], [3.242, 3.076, 14.338], [2.584, 4.66, 12.247], [3.639, 2.903, 22.36], [1.787, 6.003, 19.881], [8.882, 1.492, 21.875], [3.641, 1.531, 23.834], [1.892, 4.021, 22.058], [5.662, 7.51, 17.945], [0.14, 2.907, 22.355], [3.18, 1.852, 18.006], [5.225, 6.791, 19.7], [3.695, 7.321, 15.758], [5.388, 1.493, 21.874], [3.637, 6.791, 23.805], [0.733, 7.886, 19.898], [10.459, 1.845, 17.94], [8.385, 6.91, 17.992], [1.894, 9.278, 22.046], [5.597, 0.11, 20.022], [0.582, 9.045, 17.486], [7.14, 4.352, 23.878], [10.423, 5.558, 19.256], [3.636, 4.349, 23.88], [0.143, 8.161, 22.326], [5.388, 5.499, 23.444], [8.888, 4.018, 22.063], [6.324, 5.111, 15.718], [3.646, 9.587, 23.864], [8.893, 0.237, 23.452], [9.861, 0.106, 17.177], [5.388, 4.019, 22.068], [0.142, 4.351, 23.873], [7.142, 8.158, 22.33], [7.284, 8.618, 18.12], [0.139, 6.791, 23.798], [5.385, 6.746, 21.852], [8.746, 10.249, 18.848], [10.374, 7.144, 17.782], [5.397, 9.276, 22.049], [1.892, 6.751, 21.848], [2.095, 6.912, 18.014], [1.063, 0.104, 19.502], [7.137, 1.533, 23.836], [0.144, 9.589, 23.864], [0.142, 1.532, 23.825], [2.192, 9.098, 19.015], [3.644, 8.159, 22.328], [7.137, 6.791, 23.807], [6.416, 0.412, 15.965], [3.551, 7.935, 20.183], [1.791, 1.15, 15.976], [1.597, 0.917, 13.334], [8.884, 6.748, 21.849], [7.146, 9.588, 23.869], [6.016, 4.994, 19.163], [3.75, 2.719, 20.315], [0.519, 5.318, 16.733], [1.891, 5.499, 23.437], [1.892, 3.917, 18.857], [7.137, 2.905, 22.361], [0.109, 2.678, 20.288], [10.399, 3.881, 18.129], [8.889, 5.499, 23.439], [8.214, 4.278, 13.97], [6.942, 1.657, 20.09], [5.395, 0.237, 23.453], [1.896, 1.495, 21.873], [8.859, 1.624, 19.681], [8.892, 9.276, 22.047], [1.895, 0.237, 23.45], [8.498, 3.474, 18.838], [1.963, 1.833, 19.73], [4.213, 3.761, 18.647], [6.644, 8.609, 20.124], [3.71, 5.434, 19.724], [2.481, 5.87, 16.208], [8.204, 6.894, 14.158], [2.819, 9.344, 14.436], [7.63, 10.207, 13.787], [3.688, 4.451, 16.755], [9.86, 5.5, 14.923], [7.536, 5.188, 11.523], [7.175, 4.575, 17.551], [6.064, 10.383, 18.024], [5.003, 3.354, 15.414], [8.624, 2.434, 15.036], [5.811, 3.126, 17.445], [5.395, 9.274, 15.378], [5.069, 4.416, 13.402], [8.934, 3.856, 12.065], [10.092, 7.404, 15.737], [3.651, 0.022, 19.805], [8.624, 1.906, 12.749], [8.971, 8.662, 14.502], [8.163, 1.358, 16.664], [8.949, 4.077, 16.399], [6.644, 5.656, 13.732]]}, "structure_after_r2SCAN": {"cell_angstrom": [10.5, 10.5, 29.0], "elements": "Si O Si Si Si O O Si O O Si O O O O O Si O Si O O O O Si O Si Si O O O O Si O O O Si Si Si O O O Si Si Si Si O Si O O O O O O Si O O Si O O O O O O O O O Si O O Si O O Hf Hf O O O O Hf O Hf O O O O O O O Hf O O O O Hf Hf O O O Hf Hf O O Hf Hf O O O Hf O O O O O O O Hf Hf O Hf O O O O O O O O Hf O Hf O Hf Hf O O Hf O Hf O Hf O Hf Hf O O Zr O O O O Sc O Zr O Sc Zr O O O Zr O O O Zr O O Zr", "tags": "00010100000110000111010101100011010000111011011010101100001101001110101121222121112211121121222212212221221122112221221111221112121121122122111111111111111111111111111", "positions_angstrom": [[4.517, 4.554, 6.111], [3.075, 4.313, 6.804], [4.161, 9.939, 6.128], [7.527, 0.691, 12.346], [8.043, 7.101, 6.194], [4.309, 0.618, 10.13], [4.951, 3.144, 5.454], [3.866, 0.668, 8.609], [1.1, 3.578, 8.471], [8.564, 9.489, 8.56], [5.426, 1.963, 6.471], [8.165, 10.368, 11.096], [9.746, 0.606, 15.092], [9.339, 2.092, 8.199], [1.422, 2.11, 6.364], [8.844, 5.83, 5.597], [1.598, 0.598, 6.944], [5.76, 7.029, 12.198], [2.404, 10.376, 13.08], [7.655, 7.86, 10.473], [9.036, 8.365, 6.256], [3.894, 2.778, 11.606], [6.899, 2.22, 7.037], [2.887, 1.05, 16.717], [2.257, 0.732, 8.423], [6.634, 6.676, 10.896], [8.616, 9.123, 10.139], [7.51, 6.721, 7.691], [4.508, 1.939, 7.825], [8.569, 0.456, 6.302], [1.17, 7.068, 11.849], [0.526, 8.55, 11.82], [5.689, 4.797, 7.218], [4.201, 1.422, 15.896], [2.621, 10.382, 5.909], [6.006, 6.187, 7.99], [9.541, 4.578, 6.313], [8.461, 1.982, 6.818], [1.292, 6.004, 14.359], [5.816, 6.163, 9.589], [10.155, 8.736, 10.473], [9.264, 9.726, 7.092], [4.558, 1.308, 11.558], [3.595, 9.044, 15.636], [1.624, 3.633, 6.918], [3.862, 0.415, 12.699], [0.564, 1.555, 14.674], [5.227, 0.574, 5.656], [6.31, 2.265, 14.792], [0.638, 4.596, 6.054], [2.952, 9.89, 17.003], [5.017, 7.252, 7.269], [-0.125, 3.012, 14.603], [3.481, 3.787, 12.814], [9.304, 4.631, 7.946], [4.519, 5.859, 5.12], [5.155, 7.275, 5.643], [0.322, 10.137, 7.137], [6.138, 1.342, 11.834], [1.808, 9.534, 11.848], [6.736, 7.377, 5.259], [10.193, 5.144, 12.743], [4.384, 8.617, 5.222], [4.37, 9.854, 7.768], [10.079, 8.824, 13.099], [9.749, 3.505, 10.386], [1.212, 5.752, 12.753], [8.979, 3.137, 5.796], [7.824, 9.505, 16.377], [10.008, 3.449, 8.831], [3.02, 3.177, 14.217], [2.374, 4.802, 12.194], [3.202, 3.014, 22.346], [1.412, 6.138, 19.864], [8.445, 1.603, 21.86], [3.204, 1.641, 23.82], [1.455, 4.131, 22.043], [5.252, 7.696, 17.95], [-0.297, 3.017, 22.341], [2.852, 1.974, 18.018], [4.818, 6.918, 19.681], [3.382, 7.477, 15.79], [4.95, 1.603, 21.86], [3.2, 6.901, 23.791], [0.338, 8.024, 19.883], [10.121, 2.011, 17.943], [8.004, 7.084, 17.986], [1.457, 9.388, 22.032], [5.199, 0.263, 20.041], [0.221, 9.173, 17.464], [6.702, 4.462, 23.864], [10.053, 5.702, 19.216], [3.199, 4.459, 23.866], [-0.294, 8.271, 22.312], [4.95, 5.609, 23.43], [8.451, 4.128, 22.049], [6.024, 5.248, 15.65], [3.208, 9.697, 23.85], [8.455, 0.347, 23.438], [9.524, 0.257, 17.22], [4.95, 4.129, 22.054], [-0.296, 4.462, 23.858], [6.705, 8.268, 22.316], [6.889, 8.772, 18.118], [-0.298, 6.901, 23.784], [4.948, 6.856, 21.838], [8.36, 10.44, 18.861], [9.998, 7.283, 17.762], [4.96, 9.386, 22.035], [1.455, 6.861, 21.834], [1.719, 7.072, 18.013], [0.683, 0.244, 19.419], [6.7, 1.643, 23.821], [-0.293, 9.699, 23.85], [-0.296, 1.642, 23.811], [1.804, 9.218, 18.999], [3.206, 8.269, 22.313], [6.7, 6.902, 23.792], [6.098, 0.603, 16.023], [3.106, 8.005, 20.181], [1.486, 1.304, 15.98], [1.306, 1.047, 13.348], [8.446, 6.858, 21.834], [6.709, 9.698, 23.855], [5.64, 5.159, 19.11], [3.332, 2.852, 20.303], [0.205, 5.45, 16.703], [1.454, 5.609, 23.422], [1.502, 4.032, 18.823], [6.7, 3.015, 22.347], [-0.313, 2.818, 20.287], [10.029, 4.037, 18.071], [8.452, 5.609, 23.424], [7.994, 4.387, 13.907], [6.522, 1.878, 20.12], [4.957, 0.347, 23.439], [1.458, 1.605, 21.858], [8.43, 1.819, 19.663], [8.455, 9.386, 22.032], [1.458, 0.347, 23.436], [8.122, 3.651, 18.789], [1.538, 1.988, 19.698], [3.855, 3.869, 18.611], [6.257, 8.755, 20.119], [3.327, 5.547, 19.658], [2.165, 6.026, 16.224], [7.966, 7.032, 14.085], [2.606, 9.531, 14.441], [7.405, 10.313, 13.711], [3.345, 4.568, 16.722], [9.59, 5.626, 14.878], [7.427, 5.329, 11.488], [6.815, 4.734, 17.506], [5.713, 10.572, 18.053], [4.692, 3.502, 15.348], [8.323, 2.576, 15.007], [5.475, 3.265, 17.401], [5.138, 9.421, 15.455], [4.863, 4.517, 13.318], [8.776, 3.952, 12.005], [9.769, 7.511, 15.734], [3.281, 0.1, 19.811], [8.433, 2.02, 12.742], [8.694, 8.814, 14.505], [7.857, 1.528, 16.664], [8.604, 4.244, 16.358], [6.432, 5.764, 13.668]]}, "run_times": ["melt and quench of 2 cells with the learned potential PET-MAD, 64 runs (167 atoms): 2,352 to 5,204 s each on 4 vCPUs (AMD EPYC, Intel Xeon).", "r²SCAN relaxation, 128 runs (167 atoms): 99 to 1,208 s each on 16 vCPUs (AMD EPYC, Intel Xeon).", "HSE06 single point, 4 runs (167 atoms): 460 to 646 s each on 16 vCPUs (AMD EPYC)."]}